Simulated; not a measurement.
{"formula": "C14H20CuN10O8", "space_group": "P-1", "property": "orbital make-up of the electronic states", "method": {"name": "r²SCAN+rVV10, with Löwdin's projections of the states", "program": "our DFT code", "known_error": "In our tests on 61 crystals, our DFT code and VASP agreed within 0.05 eV on a centre and 1 point on a share nine times in ten, but another choice of orbitals often changes a share by 10 to 60% of itself, and typically moves a centre by 0.1 eV, or by 0.3 for an early metal's d and 0.7 for a metal's p."}, "notes": ["Our DFT code projects the states on free atoms' orbitals, made orthogonal by Löwdin's method, and our own script averages over energy, so counts and shares are approximate.", "A shell's centre is the mean energy of the middle 80% of its filled states, over all its element's atoms, and its marks are the means around their 10% and 90% points. Its count includes its share of the bonds, so a formally empty shell has one too.", "What a shell has below the lowest energy that is counted, as in the 2s bands of N, O and F, is left out, so its count can be short.", "Energies are from the valence-band top, and states are counted down to −12 eV. A shell may have gaps between its marks, so its centre is a mean and needn't be a level. Weight in a distant band can pull a mark far out, and the centre too.", "The shares of the highest filled and the lowest empty state are means over any states that are degenerate with them. Those within 0.3 eV can differ, since a flatter band nearby can outweigh that state.", "The rest of the states lies in shells that aren't named, such as most elements' outer s, or in no orbital, as between the atoms. Most metals' empty p shells aren't projected on, so their neighbours' counts and shares take in part of that weight.", "The remaining notes are on the crystal's structure and ground state.", "Without a U, the gap in r²SCAN+rVV10 of a compound with moments on an open d shell can be several times too narrow.", "r²SCAN+rVV10 can choose the wrong magnetic order, or give one to a crystal that really has none."], "caution": "The crystal's structure or ground state is in some doubt; see the notes after the results.", "structure": {"cell": {"a": 8.009, "b": 8.11, "c": 8.978, "alpha": 117.51, "beta": 102.78, "gamma": 98.33}, "sites": [["Cu", "1a", 0, 0, 0], ["C", "2i", -0.0037, 0.6638, 0.2399], ["C", "2i", 0.0725, 0.8234, 0.2305], ["C", "2i", 0.1151, 0.2857, 0.3974], ["C", "2i", 0.1659, 0.4283, 0.8949], ["C", "2i", 0.2192, 0.4767, 0.5216], ["C", "2i", 0.3162, 0.5304, 0.4337], ["C", "2i", 0.3305, 0.3608, 0.1238], ["O", "2i", 0.2603, 0.8934, 0.9322], ["O", "2i", 0.3032, 0.9393, 0.6525], ["O", "2i", 0.3992, 0.1579, 0.5915], ["O", "2i", 0.4819, 0.8001, 0.1475], ["N", "2i", 0.0376, 0.1697, 0.9007], ["N", "2i", 0.1473, 0.2249, 0.2436], ["N", "2i", 0.1824, 0.3251, 0.9767], ["N", "2i", 0.27, 0.3766, 0.2681], ["N", "2i", 0.4063, 0.0985, 0.6968], ["H", "2i", 0.0183, 0.1901, 0.4102], ["H", "2i", 0.0529, 0.6222, 0.333], ["H", "2i", 0.199, 0.933, 0.3135], ["H", "2i", 0.2212, 0.5661, 0.6559], ["H", "2i", 0.2691, 0.5587, 0.9423], ["H", "2i", 0.3005, 0.914, 0.8452], ["H", "2i", 0.3601, 0.8875, 0.0126], ["H", "2i", 0.3894, 0.2408, 0.0793], ["H", "2i", 0.4104, 0.664, 0.4723], ["H", "2i", 0.4268, 0.498, 0.1702]], "relaxed_in": "r²SCAN+rVV10", "starting_structure": "a measured one from the Crystallography Open Database"}, "values": {"filled_shells": {"Cu 3d": {"electrons_per_atom": 9.3, "centre_eV": -1.98, "lower_mark_eV": -4.4, "upper_mark_eV": -0.3}, "C 2p": {"electrons_per_atom": 2.8, "centre_eV": -4.97, "lower_mark_eV": -9.5, "upper_mark_eV": -0.9}, "O 2p": {"electrons_per_atom": 4.7, "centre_eV": -3.24, "lower_mark_eV": -8.0, "upper_mark_eV": -0.6}, "N 2p": {"electrons_per_atom": 2.9, "centre_eV": -5.55, "lower_mark_eV": -9.9, "upper_mark_eV": -1.0}, "H 1s": {"electrons_per_atom": 0.6, "centre_eV": -6.41, "lower_mark_eV": -9.7, "upper_mark_eV": -4.2}}, "shares_within_0.3_eV_of_the_valence_band_top_percent": {"O 2p": 67, "Cu 3d": 18, "N 2p": 7, "C 2p": 3, "the rest": 4}, "shares_within_0.3_eV_of_the_conduction_band_bottom_percent": {"Cu 3d": 60, "N 2p": 21, "C 2p": 4, "H 1s": 1, "the rest": 14}, "shares_of_the_highest_filled_state_percent": {"O 2p": 56, "Cu 3d": 36, "N 2p": 3, "C 2p": 1, "the rest": 3}, "shares_of_the_lowest_empty_state_percent": {"Cu 3d": 60, "N 2p": 21, "C 2p": 4, "H 1s": 1, "the rest": 14}, "other_spins_edge_below_the_valence_band_top_eV": 0.05, "other_spins_edge_above_the_conduction_band_bottom_eV": 1.87, "top_and_bottom_have_opposite_spins": false}, "ground_state": {"method": "r²SCAN+rVV10", "program": "our DFT code", "energy_above_hull_meV_per_atom": 385, "magnetic_order": "ferromagnetic", "kind_of_order_is_decided_in_this_method": false}, "notes_on_the_results": {"notes": ["The remaining notes are on the crystal's structure and ground state.", "Its volume ends 8% smaller than in the measured structure from which it began. The calculation leaves out thermal and zero-point expansion.", "The magnetic order is undecided, since the lowest states are too close to rank with confidence. The spins lie 8.0 Å or more apart and hardly couple, so they would be paramagnetic at all but the lowest temperatures."]}, "run_times": {"this_property": ["Our DFT code, r²SCAN+rVV10 single point with density of states (53 atoms, 4×4×4 k-mesh, 8×8×8 k-mesh for the density of states, spin-polarised): 6.5 min on 16 vCPUs (Intel Xeon)."]}}